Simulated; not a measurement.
{"formula": "ScNbSi2O8", "space_group": "I-4m2", "property": "lattice thermal conductivity", "of": {"temperature_K": 300}, "method": {"name": "the phonons' Boltzmann equation with three-phonon, four-phonon and isotope scattering, and wave-like tunnelling between branches, on forces from r²SCAN", "program": "The DFT code, phono3py 4.13 and FourPhonon 1.3, with our own scripts for the force constants", "known_error": "In our test of r²SCAN near 300 K on 44 crystals that are bonded in three dimensions, it lay typically 13% above single crystals' measured values and 50% above polycrystals', and one in ten was off by a factor of 2."}, "notes": ["The conductivity is a mean over directions, for the perfect lattice as it is at 0 K, whether or not that survives to this temperature.", "The force constants were fitted to the forces in 118 randomly displaced supercells, with Born charges found by perturbation theory with r²SCAN.", "The strongest bonds set the cubic forces' share, which says little of a loosely held atom.", "The carriers' medians are weighted by the heat that each mode carries, and that of the free path needn't be the product of the other two. These medians follow whichever modes still carry the heat, so more scattering can raise them.", "Branches are counted from the lowest at each wavevector.", "The phonons' mesh has 686 wavevectors, and a listed mode's share of the heat is that of all its equivalent wavevectors together. The modes nearest Γ also stand for the longer waves that the mesh misses, so their shares, and those of the lowest frequencies, depend on the mesh.", "Tunnelling between branches is in the conductivity, and is left out of the shares of the heat and of the medians.", "The crystal is taken as perfectly ordered, and any mixing of its elements on one kind of site, as in a solid solution, would usually lower the conductivity, and greatly if their masses differ widely.", "An element's sites are numbered in the order in which the structure lists them.", "Wavevectors q are in the reciprocal axes of the conventional cell.", "The remaining notes are on the crystal's structure and ground state.", "In a wide-gap oxide of Ti, V, Nb, Ta, Mo or W, the gap in r²SCAN is typically 0 to 15% below the measured edge of absorption, by our tests."], "structure": {"cell": {"a": 6.491, "c": 5.913}, "sites": [["Sc", "2a", 0, 0, 0], ["Nb", "2c", 0, 0.5, 0.25], ["Si", "2b", 0, 0, 0.5], ["Si", "2d", 0, 0.5, 0.75], ["O", "8i", 0.1924, 0, 0.6754], ["O", "8i", 0.3184, 0, 0.0621]], "relaxed_in": "r²SCAN", "starting_structure": "a calculated one from the Alexandria database"}, "values": {"conductivity_W_per_m_K": 16, "conductivity_by_axis_W_per_m_K": {"a": 15, "b": 15, "c": 17}, "isotopically_pure_conductivity_W_per_m_K": 16, "conductivity_in_100_nm_grains_W_per_m_K": 10, "conductivity_by_axis_within_one_100_nm_grain_W_per_m_K": {"a": 9.7, "b": 9.7, "c": 12}, "frequency_below_which_heat_is_carried_in_100_nm_grains_cm-1": {"50%": 141, "90%": 341}, "percent_of_heat_by_the_lowest_three_branches_in_100_nm_grains": 62, "lattice_thermal_diffusivity_mm2_per_s": 6.0, "isochoric_heat_capacity_MJ_per_m3_K": 2.63, "heat_carriers": {"median_free_path_nm": 39, "median_speed_km_per_s": 4.6, "median_lifetime_ps": 7.6, "percent_of_heat_capacity_that_carries_half_the_heat": 1.4}, "frequency_below_which_heat_is_carried_cm-1": {"50%": 115, "90%": 283}, "percent_of_heat_by_frequency_cm-1": {"0 to 50": 13, "50 to 100": 27, "100 to 150": 28, "150 to 200": 11, "200 to 250": 8, "250 to 300": 4, "300 to 350": 2, "350 to 400": 2, "over 400": 4}, "percent_of_heat_by_branch": {"1": 34, "2": 22, "3": 18, "4": 5, "5": 2, "6": 3, "7 to 36": 16}, "modes_that_carry_the_most_heat": [{"branch": 1, "at": "q = (1/7, 0, 0)", "equivalent_wavevectors": 4, "frequency_cm-1": 27, "speed_km_per_s": 3.6, "lifetime_ps": 180, "percent_of_heat": 5.1}, {"branch": 3, "at": "q = (1/7, 0, 1/7)", "equivalent_wavevectors": 8, "frequency_cm-1": 106, "speed_km_per_s": 9.4, "lifetime_ps": 11, "percent_of_heat": 4.0}, {"branch": 3, "at": "q = (1/7, 0, 0)", "equivalent_wavevectors": 4, "frequency_cm-1": 71, "speed_km_per_s": 9.4, "lifetime_ps": 16, "percent_of_heat": 3.2}, {"branch": 1, "at": "q = (1/7, 0, 1/7)", "equivalent_wavevectors": 8, "frequency_cm-1": 49, "speed_km_per_s": 4.6, "lifetime_ps": 32, "percent_of_heat": 2.8}, {"branch": 2, "at": "q = (1/7, 0, 0)", "equivalent_wavevectors": 4, "frequency_cm-1": 38, "speed_km_per_s": 5.2, "lifetime_ps": 46, "percent_of_heat": 2.8}, {"branch": 3, "at": "q = (1/7, 1/7, 1/7)", "equivalent_wavevectors": 8, "frequency_cm-1": 119, "speed_km_per_s": 8.8, "lifetime_ps": 9.0, "percent_of_heat": 2.4}, {"branch": 2, "at": "q = (1/7, 0, 1/7)", "equivalent_wavevectors": 8, "frequency_cm-1": 64, "speed_km_per_s": 5.7, "lifetime_ps": 17, "percent_of_heat": 2.3}, {"branch": 3, "at": "q = (0, 0, 1/7)", "equivalent_wavevectors": 2, "frequency_cm-1": 85, "speed_km_per_s": 10, "lifetime_ps": 16, "percent_of_heat": 2.1}], "heat_capacity_weighted_anharmonic_linewidth_percent_of_frequency": 1.0, "cubic_forces_at_classical_thermal_displacements_percent_of_harmonic": 12, "four_phonon_percent_of_heat_carrying_phonons_scattering": 4, "tunnelling_percent_of_conductivity": 3}, "ground_state": {"method": "r²SCAN", "program": "dft", "energy_above_hull_meV_per_atom": 44, "magnetic_order": "none"}, "notes_on_the_results": {"notes": ["The conductivity would be 4% higher without four-phonon scattering, and 1% higher in the relaxation-time approximation.", "Our own correction for the longest sound waves, which phono3py's mesh samples poorly, gives 13% of the conductivity.", "The grains' walls are taken to scatter every phonon. The conductivity in grains includes 0.44 W/(m K) of tunnelling, which was calculated again with the walls' scattering added to the modes' widths. The values by axis within one grain include tunnelling.", "By the fitted force constants, the lowest optical mode at Γ is 137 cm⁻¹, moving the atoms mostly perpendicular to c, with 100% of its kinetic energy on O (53% on O2 and 47% on O1); and the lowest mode of the waves that double the cell, at the zone-boundary point q = (0, 0, 1), is 118 cm⁻¹, moving the atoms mostly perpendicular to c, with 40% of its kinetic energy on Nb, 27% on O (17% on O2), 17% on Sc and 17% on Si. A mode can be low because its atoms are heavy, so these shares needn't show which atom is held most loosely.", "A separate calculation of its harmonic spectrum, by frozen waves, found no imaginary mode at its own wavevectors."]}, "run_times": {"this_property": ["Drawing of randomly displaced supercells: 2 s on 4 vCPUs (AMD EPYC).", "r²SCAN single point, 48 runs: from 5 s (60 atoms, 9 k-points) to 12 s (48 atoms, 12 k-points) on 16 vCPUs (AMD EPYC), summing to 7.0 min.", "r²SCAN single point, 74 runs: from 10 s (36 atoms, 2×2×2 k-mesh) to 20 s (48 atoms, 9 k-points) on 4 vCPUs (AMD EPYC), summing to 19 min.", "r²SCAN DFPT permittivity and Born charges with their ground state (12 atoms, 72 k-points, further k-points of its own for the field's response): 18 s on 4 vCPUs (AMD EPYC).", "phono3py and FourPhonon, phonon Boltzmann transport with three-phonon scattering and randomly sampled four-phonon processes, after a fit of force constants to given forces (12 atoms, 686 three-phonon q-points): 3.3 min on 16 vCPUs (AMD EPYC).", "Together these used 4.1 vCPU-hours."]}}